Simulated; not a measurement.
{"formula": "Ca3Cu4Si4", "space_group": "Immm", "property": "orbital make-up of the electronic states", "method": {"name": "r²SCAN, with Löwdin's projections of the states", "program": "our DFT code", "known_error": "In our tests on 61 crystals, our DFT code and VASP agreed within 0.05 eV on a centre and 1 point on a share nine times in ten, but another choice of orbitals often changes a share by 10 to 60% of itself, and typically moves a centre by 0.1 eV, or by 0.3 for an early metal's d and 0.7 for a metal's p."}, "notes": ["Our DFT code projects the states on free atoms' orbitals, made orthogonal by Löwdin's method, and our own script averages over energy, so counts and shares are approximate.", "A shell's centre is the mean energy of the middle 80% of its filled states, over all its element's atoms, and its marks are the means around their 10% and 90% points. Its count includes its share of the bonds, so a formally empty shell has one too.", "Energies are from the Fermi level, and states are counted down to −12 eV, or −17 for Si 3p. A shell may have gaps between its marks, so its centre is a mean and needn't be a level. Weight in a distant band can pull a mark far out, and the centre too.", "Densities of states are of both spins, and are converged to about 5%, except beside narrow peaks and in dips. Those at the Fermi level are averaged over about 0.1 eV, so beside a steep edge they take in its tail.", "The rest of the states lies in shells that aren't named, such as most elements' outer s, or in no orbital, as between the atoms. Most metals' empty p shells aren't projected on, so their neighbours' counts and shares take in part of that weight.", "The empty d shell of Ca is projected on for the shares, and not for the counts.", "The d shell of Ca is wide enough to take in part of the neighbours' states, so its weight at the Fermi level can be too high."], "values": {"filled_shells": {"Cu 3d": {"electrons_per_atom": 9.7, "centre_eV": -3.51, "lower_mark_eV": -4.4, "upper_mark_eV": -2.5}, "Si 3p": {"electrons_per_atom": 3.7, "centre_eV": -2.7, "lower_mark_eV": -5.4, "upper_mark_eV": -0.5}}, "states_at_the_fermi_level_per_eV_per_atom": 0.38, "mean_states_per_eV_per_atom_in_ranges_from_the_fermi_level": {"−1.5 to 0 eV": 0.47, "−0.3 to 0 eV": 0.39, "0 to 0.3 eV": 0.4, "0 to 1.5 eV": 0.32}, "shares_at_the_fermi_level_percent": {"Si 3p": 49, "Ca 3d": 24, "Cu 3d": 12, "the rest": 15}, "states_at_the_fermi_level_per_eV_per_atom_of_its_element": {"Ca 3d": 0.34, "Cu 3d": 0.13, "Si 3p": 0.51}}, "structure": {"cell": {"a": 4.094, "b": 4.136, "c": 23.497}, "sites": [["Ca", "2a", 0, 0, 0], ["Ca", "4j", 0.5, 0, 0.1498], ["Cu", "4i", 0, 0, 0.2495], ["Cu", "4j", 0.5, 0, 0.4021], ["Si", "4i", 0, 0, 0.45], ["Si", "4j", 0.5, 0, 0.3026]], "relaxed_in": "r²SCAN", "starting_structure": "a calculated one from the Alexandria database"}, "ground_state": {"method": "r²SCAN", "program": "our DFT code", "energy_above_hull_meV_per_atom": 6, "magnetic_order": "none"}, "notes_on_the_results": {"notes": ["Within 1.5 eV of the Fermi level the density of states, per eV and atom and averaged over about 0.1 eV, is highest (0.56) at −0.65 eV. Within 1.5 eV of the Fermi level it is lowest (0.25) at +1.10 eV."]}, "run_times": {"this_property": ["Our DFT code, r²SCAN single point with density of states, 2 runs (11 atoms, 9×9×9 k-mesh, 16×16×16 k-mesh for the density of states): 51 to 64 s each on 16 vCPUs (AMD EPYC).", "Of these, the runs added for the analysis of the shells (methods run: r²SCAN) used 17 vCPU-minutes.", "Of these, the runs added for the analysis of the Fermi level (methods run: r²SCAN) used 14 vCPU-minutes.", "A calculation may also rest on runs that weren't added for it."]}}